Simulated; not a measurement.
{"formula": "Ca3C3Se", "space_group": "P3m1", "property": "orbital make-up of the electronic states", "method": {"name": "r²SCAN, with Löwdin's projections of the states", "program": "our DFT code", "known_error": "In our tests on 61 crystals, our DFT code and VASP agreed within 0.05 eV on a centre and 1 point on a share nine times in ten, but another choice of orbitals often changes a share by 10 to 60% of itself, and typically moves a centre by 0.1 eV, or by 0.3 for an early metal's d and 0.7 for a metal's p."}, "notes": ["Our DFT code projects the states on free atoms' orbitals, made orthogonal by Löwdin's method, and our own script averages over energy, so counts and shares are approximate.", "A shell's centre is the mean energy of the middle 80% of its filled states, over all its element's atoms, and its marks are the means around their 10% and 90% points. Its count includes its share of the bonds, so a formally empty shell has one too.", "Energies are from the valence-band top, and states are counted down to −17 eV. A shell may have gaps between its marks, so its centre is a mean and needn't be a level. Weight in a distant band can pull a mark far out, and the centre too.", "The shares of the highest filled and the lowest empty state are means over any states that are degenerate with them. Those within 0.3 eV can differ, since a flatter band nearby can outweigh that state.", "The rest of the states lies in shells that aren't named, such as most elements' outer s, or in no orbital, as between the atoms. Most metals' empty p shells aren't projected on, so their neighbours' counts and shares take in part of that weight.", "The empty d shell of Ca is projected on for the shares, and not for the counts.", "The d shell of Ca is wide enough to take in part of the neighbours' states, so its weight in the filled states can be too high.", "These states are calculated without spin–orbit coupling, which would split Se 4p.", "The remaining notes are on the crystal's structure and ground state.", "The gap in r²SCAN is typically 20 to 30% too narrow, by our tests."], "caution": "The crystal's structure or ground state is in some doubt; see the notes after the results.", "structure": {"cell": {"a": 4.184, "c": 9.563}, "sites": [["Ca", "1a", 0, 0, 0], ["Ca", "1b", "1/3", "2/3", 0.3225], ["Ca", "1c", "2/3", "1/3", 0.6434], ["C", "1a", 0, 0, 0.2444], ["C", "1a", 0, 0, 0.3839], ["C", "1a", 0, 0, 0.5218], ["Se", "1b", "1/3", "2/3", 0.8465]], "relaxed_in": "r²SCAN", "starting_structure": "a calculated one from the Open Quantum Materials Database"}, "values": {"filled_shells": {"C 2p": {"electrons_per_atom": 3.6, "centre_eV": null, "lower_mark_eV": null, "upper_mark_eV": -0.3}, "Se 4p": {"electrons_per_atom": 5.4, "centre_eV": -2.82, "lower_mark_eV": -3.8, "upper_mark_eV": -2.2}}, "shares_within_0.3_eV_of_the_valence_band_top_percent": {"C 2p": 75, "Ca 3d": 22, "Se 4p": 1, "the rest": 2}, "shares_within_0.3_eV_of_the_conduction_band_bottom_percent": {"Ca 3d": 66, "C 2p": 14, "Se 4p": 1, "the rest": 19}, "shares_of_the_highest_filled_state_percent": {"C 2p": 76, "Ca 3d": 21, "Se 4p": 2, "the rest": 1}, "shares_of_the_lowest_empty_state_percent": {"Ca 3d": 72, "C 2p": 14, "the rest": 13}}, "ground_state": {"method": "r²SCAN", "program": "our DFT code", "energy_above_hull_meV_per_atom": 133, "magnetic_order": "none"}, "notes_on_the_results": {"notes": ["Part of C 2p lies far down, among the s bands, which pull its lower mark down to −10.1 eV, and can pull its centre too, which comes out at −3.49 eV, so neither is given as a value.", "The remaining notes are on the crystal's structure and ground state.", "The crystal's relaxation began in space group Cm with 7 atoms in the primitive cell, and ended within 0.03 Å of the higher symmetry of space group P3m1.", "Another structure of this formula, one from OQMD in space group P-6m2, lies 39 meV per atom below the crystal."]}, "run_times": {"this_property": ["Our DFT code, r²SCAN single point with density of states, 2 runs (7 atoms, 147 k-points, 1,350-point k-mesh for the density of states): 16 to 18 s each on 16 vCPUs (AMD EPYC).", "Of these, the runs added for the analysis of the shells (methods run: r²SCAN) used 4.8 vCPU-minutes.", "Of these, the runs added for the analysis of the band edges (methods run: r²SCAN) used 4.3 vCPU-minutes.", "A calculation may also rest on runs that weren't added for it."]}}